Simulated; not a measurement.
{"formula": "Cs2Te2", "space_group": "Pbam", "property": "effective masses", "method": {"name": "r²SCAN+rVV10 without spin–orbit coupling or phonons, as the bare bands' conductivity masses, averaged over each edge's carriers at 300 K", "program": "Our DFT code and BoltzTraP2 26.3.1", "known_error": "In our tests against HSE06 with spin–orbit coupling, r²SCAN's mean masses were 8% off for the electrons of 12 semiconductors and 13% off for the holes of nine, which were mostly too light."}, "notes": ["A carrier's mass is the harmonic mean over directions.", "The distance to the next band is the least at one k-point, among the states within 0.1 eV of the edge.", "Spin–orbit coupling on its heavy atoms can change the masses markedly.", "Coordinates of k are in the reciprocal axes of the conventional cell.", "The remaining notes are on the crystal's structure and ground state.", "The gap in r²SCAN+rVV10 is typically 20 to 30% too narrow, by our tests."], "caution": "The crystal's structure or ground state is in some doubt; see the notes after the results.", "values": {"electron_mass_mₑ": 1.3, "electron_masses_by_direction_mₑ": {"along a": 0.96, "along b": 1.5, "along c": 1.9}, "electron_density_of_states_mass_mₑ": 2.3, "effective_density_of_conduction_states_at_300_K_per_cm3": 8.8e+19, "conduction_bottom_at": "near k = (0.2, 0, 0)", "distance_to_the_next_conduction_band_eV": 0.05, "hole_mass_mₑ": 0.8, "hole_masses_by_direction_mₑ": {"along c": 0.37, "along a": 1.8, "along b": 2.1}, "hole_density_of_states_mass_mₑ": 0.99, "effective_density_of_valence_states_at_300_K_per_cm3": 2.5e+19, "valence_top_at": "Γ", "distance_to_the_next_valence_band_eV": 0.06}, "structure": {"cell": {"a": 6.075, "b": 11.538, "c": 4.993}, "sites": [["Cs", "4g", 0.1645, 0.1379, 0], ["Te", "4h", 0.1374, 0.4024, 0.5]], "relaxed_in": "r²SCAN+rVV10", "starting_structure": "a calculated one from the Materials Project"}, "ground_state": {"method": "r²SCAN+rVV10", "program": "our DFT code", "energy_above_hull_meV_per_atom": 0, "magnetic_order": "none"}, "notes_on_the_results": {"notes": ["The remaining notes are on the crystal's structure and ground state.", "Only estimates put some other structures of this formula higher, so one may still be lower. They rest on stored DFT results in our DFT code's r²SCAN and VASP's r²SCAN, shifted by a fit to the scale of our DFT code's r²SCAN+rVV10. Only the shift depends on structures that a learned potential relaxed."]}, "run_times": {"this_property": ["Our DFT code, r²SCAN+rVV10 single point with band energies, 2 runs (8 atoms, 24 k-points): 10 s (bands at 1 k-point) and 15 s (bands at 40 k-points) on 4 vCPUs (AMD EPYC).", "Our DFT code, r²SCAN+rVV10 single point with band energies, 5 runs (8 atoms, 24 k-points): from 16 s (bands at 243 k-points) to 19 s (bands at 224 k-points) on 16 vCPUs (AMD EPYC), summing to 84 s.", "BoltzTraP2, band interpolation and Boltzmann transport (8 atoms, 6 bands, 727 irreducible k-points): 24 s on 4 vCPUs (AMD EPYC).", "Together these used 26 vCPU-minutes."]}}